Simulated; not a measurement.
{"formula": "Li2HPO3·H2O", "space_group": "P2_1/c", "property": "point defect", "of": {"defect": "Mn on Li's site", "site_is_one_of": [["Li", "4e", 0.1771, 0.1478, 0.0468], ["Li", "4e", 0.1887, 0.6796, 0.6114], ["Li", "4e", 0.3047, 0.6686, 0.9461], ["Li", "4e", 0.3069, 0.1569, 0.4399]]}, "method": {"name": "r²SCAN+rVV10 supercell at one k-point, searched from several starting structures in PBEsol, corrected for its size, and set against HSE06's band edges", "program": "VASP 6.6.1, with our DFT code for the band edges and the permittivity, and pydefect 0.10.1 for the correction", "known_error": "Twenty-nine levels of Ti to Cu, nearly all in tetrahedral semiconductors, were 0.2 eV from measured ones on average, but both in gaps of over 3.5 eV were 0.8 too high; formation energies were 0.5 eV off for Schottky and Frenkel pairs, nearly all in halides, and a like calculation of neutral oxygen vacancies was 0.8 eV off."}, "notes": ["Charges from +4 to −4 were calculated, in a supercell of 160 atoms whose images lie 10.0 Å apart. There, at one mean-value k-point, away from Γ, VASP relaxed 51 defect structures with PBEsol, and then, with r²SCAN+rVV10, the best at each charge that the defect held. A relaxation stops, often at its first step in the second functional, once it is predicted to gain under 4 meV more in the first or 8 meV in the second, and that gain is counted. One that runs out of steps may have up to 50 meV left. The size correction (after Kumagai and Oba) uses a static permittivity of 4.0 to 5.9 by axis. Of the four sites that Li has, only three were calculated.", "Only the nearest neighbours are listed, so longer bonds may be left out.", "The remaining notes are on the crystal's structure and ground state.", "The gap in r²SCAN+rVV10 is typically 20 to 30% too narrow, by our tests."], "caution": "Some of these results are doubtful; see the notes after them.", "values": {"stable_charges": null, "transition_levels": null, "formation_energy_with_fermi_level_at_valence_band_top_eV": null, "formation_energy_with_fermi_level_in_mid_gap_eV": null}, "structure": {"cell": {"a": 4.985, "b": 8.975, "c": 16.646, "beta": 93.41}, "sites": [["Li", "4e", 0.1771, 0.1478, 0.0468], ["Li", "4e", 0.1887, 0.6796, 0.6114], ["Li", "4e", 0.3047, 0.6686, 0.9461], ["Li", "4e", 0.3069, 0.1569, 0.4399], ["H", "4e", 0.0755, 0.7358, 0.2511], ["H", "4e", 0.2271, 0.0111, 0.8078], ["H", "4e", 0.2271, 0.0632, 0.288], ["H", "4e", 0.3062, 0.0225, 0.6818], ["H", "4e", 0.2884, 0.0802, 0.1984], ["H", "4e", 0.3886, 0.7341, 0.2426], ["P", "4e", 0.2002, 0.0113, 0.602], ["P", "4e", 0.3023, 0.0019, 0.8905], ["O", "4e", 0.1054, 0.5066, 0.8952], ["O", "4e", 0.18, 0.6394, 0.4222], ["O", "4e", 0.185, 0.1425, 0.9276], ["O", "4e", 0.2238, 0.7112, 0.7281], ["O", "4e", 0.2623, 0.1378, 0.2473], ["O", "4e", 0.3021, 0.1481, 0.5581], ["O", "4e", 0.3106, 0.6331, 0.0671], ["O", "4e", 0.3907, 0.0002, 0.1028]], "relaxed_in": "r²SCAN+rVV10", "starting_structure": "a calculated one from the Materials Project"}, "ground_state": {"method": "r²SCAN+rVV10", "program": "our DFT code", "energy_above_hull_meV_per_atom": 18, "magnetic_order": "none"}, "notes_on_the_results": {"notes": ["The band edges are HSE06's, by our DFT code, 7.9 eV apart. Aligned by the mean electrostatic potential, HSE06's valence-band top lies 0.72 eV below r²SCAN+rVV10's, and its conduction-band bottom 0.39 eV above r²SCAN+rVV10's, whose gap is 6.81 eV with the supercell's settings. Unless it is said below, a deep level stays put while those edges move, so its depth changes by that edge's shift.", "The defect's levels aren't settled, since at a charge of +4, +3, +2, −2 and −3 a run didn't finish or didn't settle, and at a charge of −4 the whole cell rearranged. Started from the same rearrangement, the perfect supercell gains nothing that matters in PBEsol, so the rearrangement is the defect's own, and reaches too far for this cell.", "The study goes on without counting those runs of the defect, so none of the numbers below is settled. That leaves no calculated state at a charge of +4, +3, −3 and −4, though one there may be stable. It may lie far lower, so any formation energy below may be far too high, and any charge beyond those that were calculated is a guess. As the Fermi level rises through the gap, the defect's charge goes from +2 to +1, then −1. (+2/+1) lies 0.20 eV above the valence-band top and 7.71 eV below the conduction-band bottom. (+1/−1) lies 5.22 eV above the valence-band top and 2.69 eV below the conduction-band bottom. It takes more than one electron at once (negative U), and there the charge 0 lies 0.68 eV higher.", "At a charge of +2, with four unpaired electrons and 95% of the atoms' spin on one Mn, it has 4 O at 1.87 to 1.91 Å, where Li had 4 O at 1.87 to 2.04 Å, and lies 0.3 Å off the site. At a charge of +1, with five unpaired electrons and 96% of the atoms' spin on one Mn, it has 5 O at 2.00 to 2.30 Å, where Li had 4 O at 1.87 to 2.04 Å, and lies 0.5 Å off the site, and one O atom has moved 1.0 Å towards the defect's site. At a charge of −1, with five unpaired electrons and 95% of the atoms' spin on one Mn, it has 2 H at 1.74 to 2.40 Å, 3 O at 2.04 to 2.07 Å and 1 P at 2.60 Å, where Li had 4 O at 1.87 to 2.04 Å (of which 1 O is now 3.26 Å away), and lies 1.1 Å off the site, and one H atom has moved 2.4 Å off its site.", "Formation energy, not settled: 0.90 eV with the Fermi level in mid-gap (−3.26 eV at the valence-band top and −0.53 eV at the conduction-band bottom), with chemical potentials, counted from the elements at 0 K, of −1.37 eV for Mn and −2.54 eV for Li, in equilibrium with solid Li₃PO₄ from the Materials Project, solid LiH₂PO₄ from the Materials Project, solid Mn₅(HPO₄)₂(PO₄)₂·4H₂O from the Materials Project and solid LiMn₂P₃O₁₀ from the Materials Project. By these energies the crystal can't form from H₂ and O₂ at 1000 K and 1 bar (−0.71 eV for H and −1.10 eV for O), so, of the growths that its competing phases allow, the one that needs the least of those gases is taken, whether or not it is the best. Where the energy is below zero, the defect would form until it had moved the Fermi level. These energies put the crystal 17 meV per atom above its competing phases of other formulas, which is within the functional's error, so it is taken as level with them, which narrows the chemical potentials' range or fixes them.", "At a charge of +2 the defect can capture an electron from the conduction-band bottom, which frees 7.71 eV. Its luminescence isn't settled, since its levels aren't, so these numbers are only for information. The atoms then move, by 8.8 amu^½ Å in mass-weighted distance, and give 1.78 eV to phonons, so the emission peaks at 5.93 eV. Of that relaxation, 0.36 eV is the correction for the cell's size, mostly for the ions' polarisation beyond it. The motion and its forces are only those within the cell. By the forces that set off that motion, the phonons' mean energy is 83 meV, and so the Huang–Rhys factor is 21. That makes the band 0.91 eV wide at half its height in the cold, and 0.94 eV at 300 K. The two states' parabolas cross 4.9 eV up, which is the classical barrier to capture without light. Any error in HSE06's gap passes into these energies.", "At a charge of +4, +3, +2, −1, −2, −3 and −4 at least one starting structure didn't settle, or rearranged the whole cell, and is left out. It didn't settle on every site, so a lower one may have been missed. Where Mn has a partly filled d or f shell, its levels are less sure, since r²SCAN misplaces such a shell. That near the valence-band top, and at so high a charge, (+2/+1) may not lie in the gap at all, given the error of the correction for the cell's size.", "These further numbers aren't settled. A state at a charge of −4 isn't counted, since the whole cell rearranged. If it is counted, then by r²SCAN+rVV10's own states, at +2, +1, 0, −1, −2 and −4, (−1/−4) lies 0.04 eV below the conduction-band bottom."]}, "run_times": {"this_property": ["Our DFT code, r²SCAN single point, 2 runs (80 atoms): 9 s (16 k-points) and 26 s (60 k-points) on 16 vCPUs (AMD EPYC).", "Our DFT code, r²SCAN single point with band energies, 3 runs (80 atoms): from 11 s (16 k-points, bands at 5 k-points) to 33 s (16 k-points, bands at 44 k-points) on 16 vCPUs (AMD EPYC), summing to 57 s.", "Our DFT code, HSE06 single point with band energies (80 atoms, 8 k-points, bands at 2 k-points): 3.5 min on 32 vCPUs (AMD EPYC).", "Our DFT code, r²SCAN DFPT Γ-point phonons, permittivity and Born charges with their ground state (80 atoms, 16 k-points, further k-points of its own for the field's response): 4.7 min on 16 vCPUs (AMD EPYC).", "pydefect, finite-size charge corrections, 32 runs: 2 to 4 s each on 4 vCPUs, summing to 97 s.", "Its runs, timed or not, include those on the perfect crystal, and any on an element, but not those behind its hull of competing phases."]}}